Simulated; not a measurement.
{"formula": "Y2FeAgC", "space_group": "P4/mmm", "property": "plasma frequency and Fermi velocity", "method": {"name": "r²SCAN", "program": "The DFT code and BoltzTraP2 26.3.1", "known_error": "In our tests on 28 metals, its plasma frequencies missed the measured ones by 13% in the median and were mostly too high, most of all in the magnets Fe and FeSn, at 1.7 and 2.6 times the measured."}, "notes": ["BoltzTraP2 interpolated the bands from 1710 irreducible k-points. The sums over the Fermi surface are at 300 K, without spin–orbit coupling. The plasma frequency is Drude's, unscreened. All electrons are taken to have one mean free path λ, which isn't calculated. Correlations that make electrons heavier are left out.", "These are the figures of the magnetic order that is given, and can change much with that order.", "The remaining notes are on the crystal's structure and ground state.", "r²SCAN can give a metal moments that are too large, or that the real one lacks, and can choose the wrong order."], "structure": {"cell": {"a": 5.007, "c": 3.743}, "sites": [["Y", "2e", 0, 0.5, 0.5], ["Fe", "1a", 0, 0, 0], ["Ag", "1c", 0.5, 0.5, 0], ["C", "1b", 0, 0, 0.5]], "relaxed_in": "r²SCAN", "starting_structure": "a calculated one from the Open Quantum Materials Database"}, "values": {"plasma_frequency_eV": 2.81, "rms_fermi_velocity_1e5_m_per_s": 3.87, "resistivity_times_mean_free_path_1e-16_ohm_m2": 25.7, "lowest_plasma_frequency_eV": 2.76, "highest_plasma_frequency_eV": 2.91, "resistivity_times_mean_free_path_along_best_axis_1e-16_ohm_m2": 25.5, "resistivity_times_mean_free_path_along_worst_axis_1e-16_ohm_m2": 25.8}, "ground_state": {"method": "r²SCAN", "program": "dft", "energy_above_hull_meV_per_atom": 0, "magnetic_order": "antiferromagnetic"}, "notes_on_the_results": {"notes": ["The plasma frequency is 2.76 eV in the ab plane and 2.91 along c, with a root mean square of 2.81. On their own k-mesh, these sums have 0.38 states per eV and atom at the Fermi level.", "The resistivity times λ is 25.8 × 10⁻¹⁶ Ω m² in the ab plane and 25.5 along c, with a harmonic mean of 25.7."]}, "run_times": {"this_property": ["r²SCAN single point with band energies, 10 runs (10 atoms, 490 k-points, spin-polarised): from 17 s (bands at 50 k-points) to 42 s (bands at 855 k-points) on 16 vCPUs (AMD EPYC), summing to 4.8 min.", "BoltzTraP2, band interpolation and Boltzmann transport, 5 runs (10 atoms, 10 bands): from 3 s (50 irreducible k-points) to 23 s (1,710 irreducible k-points) on 4 vCPUs (Intel Xeon), summing to 40 s.", "Together these used 79 vCPU-minutes."]}}